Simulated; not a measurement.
{"formula": "Zr3Co2Au3", "space_group": "P-62m", "property": "Mössbauer parameters", "of": {"nucleus": "197Au"}, "method": {"name": "r²SCAN", "program": "dft", "known_error": "Those of linear gold(I) were 11 to 38% too small, and those of square-planar gold(III) up to 1.9 mm/s off, most of all where the measured one is near zero. These runs use the DFT code's usual PAW data, as the ground state did."}, "notes": ["The hyperfine field rests on the calculated magnetic order, leaves out its orbital and dipolar parts, which can be as large, and isn't given as a value. It has hardly been tested at this nucleus, and may be several times off.", "Spin–orbit coupling is left out, which can move the gradients at and beside Au. In our tests it moved some heavy elements' by next to nothing, and Bi's in Bi₂Se₃ by over half.", "The gradients are those of the magnetic state, whose order, uneven filling of the orbitals or slight distortion can give a site a gradient or an asymmetry that the structure's symmetry forbids.", "The line was fitted to shifts from −1.47 to +2.45 mm/s, so one outside that range may be further off.", "The remaining notes are on the crystal's structure and ground state.", "r²SCAN puts the magnetic metals Cr, Fe and Co too low in energy beside many of their compounds, so one that has been made can seem unstable, most of all where that element is among its competing phases.", "r²SCAN can give a metal moments that are too large, or that the real one lacks, and can choose the wrong order."], "structure": {"cell": {"a": 7.027, "c": 3.236}, "sites": [["Zr", "3f", 0.4175, 0, 0], ["Co", "2d", "1/3", "2/3", 0.5], ["Au", "3g", 0.7656, 0, 0.5]], "relaxed_in": "r²SCAN", "starting_structure": "a guess, made by putting other elements into a known structure and scaling its cell"}, "values": {"sites": {"Au": {"isomer_shift_mm_per_s": null, "quadrupole_splitting_mm_per_s": 3.49, "Vzz_1e21_V_per_m2": 32.6, "asymmetry": 0.23, "Vzz_axis": "along c", "contact_hyperfine_field_T": null}}}, "ground_state": {"method": "r²SCAN", "program": "dft", "energy_above_hull_meV_per_atom": 22, "magnetic_order": "antiferromagnetic"}, "notes_on_the_results": {"notes": ["The parameters are for atoms at rest. Velocities are for the γ ray of 77.3 keV. The splitting has the sign of eQVzz, for the ground level's tabulated quadrupole moment Q of +547 mb (Stone, IAEA, INDC(NDS)-0833, 2021).", "At Au the isomer shift comes out as +4.47 mm/s.", "At Au the calculation gives a contact hyperfine field of zero.", "By Löwdin's projections in the DFT code, Au's d orbitals hold 9.58 electrons, and dxy + dx²−y² − (dxz + dyz)/2 − dz² is −0.04, with z along the axis of Vzz. These counts move charge from anions to cations, so they compare only between sites with like neighbours, and to about 0.03 electron. A positive imbalance makes Vzz more positive, but uneven p orbitals, which aren't counted, often outweigh it.", "The isomer shift is against a source in Pt, from the density at the nucleus by a straight line that is fitted to the measured shifts of 12 sites. It misses those by nearly a fifth of their range, so the shift isn't given as a value."]}, "run_times": {"this_property": ["r²SCAN single point with electric field gradients (8 atoms, 3,600 k-points, spin-polarised): 2.0 min on 16 vCPUs (Intel Xeon).", "r²SCAN single point with electric field gradients on a coarser k-mesh as a check (8 atoms, 1,620 k-points, spin-polarised): 3.2 min on 4 vCPUs (Intel Xeon).", "r²SCAN single point (8 atoms, 735 k-points, spin-polarised): 51 s on 16 vCPUs (AMD EPYC).", "Together these used 58 vCPU-minutes."]}}